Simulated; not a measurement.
{"formula": "Zr2Ir", "space_group": "I4/mcm", "property": "plasma frequency and Fermi velocity", "method": {"name": "r²SCAN", "program": "The DFT code and BoltzTraP2 26.3.1", "known_error": "In our tests on 28 metals, its plasma frequencies missed the measured ones by 13% in the median and were mostly too high, most of all in the magnets Fe and FeSn, at 1.7 and 2.6 times the measured."}, "notes": ["BoltzTraP2 interpolated the bands from 163 irreducible k-points. The sums over the Fermi surface are at 300 K, without spin–orbit coupling. The plasma frequency is Drude's, unscreened. All electrons are taken to have one mean free path λ, which isn't calculated. Correlations that make electrons heavier are left out.", "The remaining notes are on the crystal's structure and ground state.", "A real form can lie above another if it is made at high pressure or temperature. DFT can also misrank two forms, as r²SCAN puts rutile above anatase, and hcp Co above bcc."], "caution": "The crystal's structure or ground state is in some doubt; see the notes after the results.", "structure": {"cell": {"a": 6.501, "c": 5.779}, "sites": [["Zr", "8h", 0.1735, 0.6735, 0], ["Ir", "4a", 0, 0, 0.25]], "relaxed_in": "r²SCAN", "starting_structure": "a calculated one from the Materials Project"}, "values": {"plasma_frequency_eV": 3.32, "rms_fermi_velocity_1e5_m_per_s": 2.99, "resistivity_times_mean_free_path_1e-16_ohm_m2": 15.0, "lowest_plasma_frequency_eV": 3.25, "highest_plasma_frequency_eV": 3.45, "resistivity_times_mean_free_path_along_best_axis_1e-16_ohm_m2": 13.6, "resistivity_times_mean_free_path_along_worst_axis_1e-16_ohm_m2": 15.8}, "ground_state": {"method": "r²SCAN", "program": "dft", "energy_above_hull_meV_per_atom": 33, "magnetic_order": "none"}, "notes_on_the_results": {"notes": ["The plasma frequency is 3.25 eV in the ab plane and 3.45 along c, with a root mean square of 3.32.", "The resistivity times λ is 15.8 × 10⁻¹⁶ Ω m² in the ab plane and 13.6 along c, with a harmonic mean of 15.0.", "The remaining notes are on the crystal's structure and ground state.", "The crystal lies 33 meV per atom above another structure of this formula, one from Alexandria in space group Pnma."]}, "run_times": {"this_property": ["r²SCAN single point with band energies, 2 runs (6 atoms, 7×7×7 k-mesh): 8 s (bands at 66 k-points) and 16 s (bands at 163 k-points) on 4 vCPUs (AMD EPYC).", "r²SCAN single point with band energies (6 atoms, 7×7×7 k-mesh, bands at 320 k-points): 13 s on 16 vCPUs (Intel Xeon).", "BoltzTraP2, band interpolation and Boltzmann transport, 2 runs (6 atoms, 7 bands): 4 s (66 irreducible k-points) and 4 s (163 irreducible k-points) on 4 vCPUs (AMD EPYC).", "Together these used 5.6 vCPU-minutes."]}}